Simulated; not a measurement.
{"material": "amorphous SiO₂/largely crystalline HfO₂ with an oxide layer of 75% Ti and 25% Sn", "family": "dipole layers between amorphous silica and largely crystalline hafnia", "design": {"dopant": "Sn", "codopant": "Ti", "share": 75}, "added_cations_1e14_per_cm2": {"Sn": 1.81, "Ti": 5.44}, "method": "Learned potentials made this structure. NEP89 quenched the two films, and PET-MAD relaxed them, and then, with every mass set to 25 u, melted the middle of the stack at 5000 K, held it at 3200 K for 4.5 ps, cooled it to 1400 K in 9 ps and then to 100 K, and relaxed it. r²SCAN at 500 eV (PAW, Γ point, dipole correction) then relaxed it for up to 12 steps, towards 0.12 eV/Å. Atoms tagged 0 stayed where the potentials put them, and those tagged 2 moved as one body. The undoped stacks' and crystalline oxides' values were calculated beforehand in the DFT code, with the same PAW files. A threshold shift is the vacuum step of a blank, which is the same stack with a layer of HfO₂, less this stack's.", "check_against_measurements": "This method missed its check: for six elements, differences between mean shifts were 0.32 V off, where 0.25 was allowed and predicting no change gives 0.44. That supports a large change's direction, and not its size. The other quantities are unchecked. No measured shift was compared for Sn. Measured with Ti alone, in other stacks: about +0.25 V for 1 nm of its oxide (Maeng et al., Applied Physics Letters 96, 082905, 2010).", "limits": "There is no silicon channel, gate metal or fixed charge, and the layer was put at the interface by hand. The potentials have no explicit long-range electrostatics. PET-MAD's energies favour large dipoles more than r²SCAN's do, so it probably exaggerates differences between layers. The slab's free faces can set its gap. The melt's height is fixed by an assumed volume for each oxide, which the added thickness mostly repeats.", "note": "This is one small glass. Its step scatters from glass to glass by 0.6 to 1.2 V, depending on the layer, so only the mean of many is a prediction. A state's shares are as the DFT code divides it among the atoms, and another division would give other shares.", "zero_of_the_shifts": "The blank only adds HfO₂ to HfO₂, which should shift nothing, yet its vacuum step lies 0.26 ± 0.05 V from that of the stack with no layer, for an unknown cause. So the zero of these shifts is unsure by about that much, and those from the blank were mostly more negative than the measured ones. This layer's mean shift is negative from the blank and positive from the stack with no layer, so the calculation doesn't show which way it moves a threshold.", "threshold_shift_of_all_cells_V": {"mean": -0.15, "standard_error": 0.065, "cells": 123, "mean_from_the_stack_with_no_layer": 0.126}, "r2SCAN": {"vacuum_step_hafnia_less_silica_eV": -1.274, "slab_gap_eV": 2.805, "highest_filled_state_shares": {"O": 0.94, "Si": 0.0, "Hf": 0.06, "Ti": 0.0, "Sn": 0.0}, "lowest_empty_state_shares": {"O": 0.24, "Si": 0.01, "Hf": 0.01, "Ti": 0.7, "Sn": 0.04}, "threshold_shift_V": 0.184, "largest_force_left_eV_per_angstrom": 0.241, "dopants": {"Sn": {"effective_coordination_number": 4.72, "oxygen_bond_angstrom": 2.011, "share_of_its_oxygens_on_Si": 0.22, "share_of_its_oxygens_on_Hf": 0.56}, "Ti": {"effective_coordination_number": 4.13, "oxygen_bond_angstrom": 1.868, "share_of_its_oxygens_on_Si": 0.09, "share_of_its_oxygens_on_Hf": 0.82}}, "Si_O_Si_bridges": 44, "oxygens_on_one_Si": 8, "O_O_bonds": 0}, "structure_from_the_learned_potentials": {"cell_angstrom": [10.5, 10.5, 29.0], "elements": "O O O Si O O Si Si O O O O O O Si O O Si Si O O O Si O O Si Si Si Si O O O Si Si O O O O O O O O O Si O Si O O O O O O Si Si Si O Si O Si O Si O O Si O Si Si O O O O O O O Hf Hf O O O Hf O O O Hf O Hf Hf O O O O Hf O Hf O O Hf O Hf O Hf O O Hf O Hf O O O O O O Hf O O O O Hf Hf Hf O O O O O Hf O Hf O O O Hf Hf Hf O O Hf O Hf O O O O O Ti O Ti O Ti O O Ti O Ti O O O O O O Ti Sn O O Sn O O O", "tags": "010101000100110001111001111100000010100001110011001100111000000011110011212111122111122221111111211112222122122221112211222111121211211221221121111111111111111111111111", "positions_angstrom": [[1.491, 1.993, 8.74], [2.396, 4.344, 10.079], [9.067, 2.102, 5.234], [4.648, 9.195, 11.729], [9.126, 8.83, 7.391], [1.159, 6.02, 11.574], [10.117, 4.784, 8.115], [3.852, 3.66, 6.403], [1.049, 8.034, 7.458], [4.731, 8.57, 10.23], [8.272, 7.332, 5.391], [5.706, 0.946, 7.961], [7.212, 2.029, 9.814], [0.257, 10.189, 8.972], [5.2, 6.271, 7.017], [8.322, 10.027, 5.196], [3.523, 3.583, 7.963], [0.505, 1.112, 9.704], [10.308, 5.229, 11.258], [10.376, 3.89, 12.134], [9.227, 6.336, 11.72], [2.605, 4.09, 5.49], [10.39, 8.672, 8.394], [1.246, 0.93, 11.183], [10.449, 8.888, 12.115], [8.313, 2.037, 11.014], [7.36, 9.855, 11.152], [10.177, 3.406, 13.658], [1.323, 4.971, 5.865], [8.034, 4.657, 5.588], [4.728, 7.453, 6.011], [4.507, 6.543, 8.465], [7.152, 0.854, 8.712], [3.943, 8.838, 6.307], [2.612, 7.12, 9.914], [4.949, 4.838, 6.313], [10.071, 4.788, 9.711], [9.481, 3.463, 7.411], [6.614, 1.457, 5.515], [8.233, 0.871, 7.493], [0.058, 4.29, 5.125], [7.329, 9.981, 9.537], [1.365, 0.301, 14.381], [3.823, 7.84, 9.12], [1.112, 4.947, 7.493], [1.286, 8.006, 5.846], [9.702, 1.979, 10.147], [3.511, 1.994, 10.284], [4.82, 10.1, 5.88], [6.773, 6.34, 7.278], [7.76, 3.086, 12.087], [9.977, 7.848, 9.724], [9.26, 3.594, 5.794], [5.319, 1.043, 6.37], [2.732, 3.001, 9.237], [4.644, 8.089, 12.87], [2.846, 1.185, 11.533], [9.29, 6.03, 7.476], [9.034, 8.709, 5.767], [0.013, 8.662, 5.117], [8.076, 6.075, 6.394], [2.578, 8.879, 5.457], [1.52, 6.485, 5.368], [8.101, 0.973, 5.87], [3.678, 5.668, 11.998], [2.572, 5.772, 10.854], [9.469, 7.891, 11.284], [9.721, 1.874, 13.619], [3.565, 8.89, 7.886], [4.25, 2.17, 5.974], [3.399, 10.206, 11.8], [7.945, 8.417, 11.479], [6.862, 5.312, 23.176], [7.177, 4.432, 16.155], [4.15, 5.549, 23.276], [0.762, 8.828, 18.735], [3.911, 7.3, 18.951], [3.651, 1.049, 18.861], [7.279, 10.282, 16.986], [4.266, 1.646, 23.316], [8.174, 0.198, 23.318], [3.753, 0.83, 15.71], [9.779, 3.638, 16.764], [8.364, 7.092, 19.507], [6.339, 1.872, 14.565], [6.931, 7.24, 22.49], [1.367, 3.505, 21.707], [5.228, 7.262, 23.709], [10.447, 3.429, 23.295], [6.247, 10.449, 19.681], [9.381, 5.852, 18.302], [3.469, 2.396, 17.389], [1.072, 3.504, 14.509], [4.441, 6.331, 13.702], [8.286, 1.182, 20.903], [0.223, 5.87, 15.466], [9.524, 9.02, 23.111], [3.388, 9.537, 21.075], [4.642, 5.585, 19.463], [8.103, 7.555, 16.322], [8.098, 0.541, 18.963], [7.99, 7.998, 23.883], [8.277, 6.122, 21.345], [9.14, 5.049, 22.87], [5.657, 1.896, 21.883], [4.325, 9.748, 19.236], [2.68, 2.056, 22.234], [4.86, 5.336, 21.461], [9.764, 0.689, 17.68], [2.295, 4.962, 22.713], [2.944, 10.438, 23.475], [8.449, 8.953, 21.401], [6.352, 3.818, 21.728], [5.978, 9.523, 14.919], [2.591, 4.855, 20.095], [6.392, 4.133, 19.807], [10.223, 6.709, 23.356], [4.139, 8.876, 22.945], [6.534, 3.527, 17.814], [3.475, 7.484, 16.86], [4.597, 3.596, 23.79], [5.458, 10.457, 23.436], [7.985, 3.236, 22.774], [1.648, 1.51, 16.732], [7.952, 2.379, 18.444], [0.996, 5.185, 18.951], [4.525, 4.228, 17.999], [9.351, 1.741, 22.652], [8.969, 4.309, 14.306], [0.172, 0.292, 23.263], [0.807, 7.161, 19.891], [7.096, 3.601, 13.927], [6.794, 0.056, 21.81], [8.974, 5.462, 16.272], [6.551, 6.678, 19.103], [2.843, 7.29, 23.171], [1.653, 0.16, 21.742], [5.529, 1.968, 17.152], [1.259, 6.767, 21.964], [5.764, 8.71, 21.542], [0.369, 1.794, 21.335], [0.075, 5.092, 21.281], [0.801, 8.736, 22.079], [1.866, 6.331, 17.436], [2.049, 10.037, 16.004], [5.912, 5.059, 13.619], [5.738, 0.66, 15.703], [8.922, 9.78, 14.531], [1.735, 4.967, 15.843], [2.958, 8.712, 15.352], [9.089, 8.859, 18.639], [6.312, 8.351, 16.229], [8.397, 0.509, 11.735], [2.463, 2.091, 14.615], [5.221, 6.968, 15.77], [3.355, 3.372, 15.461], [5.96, 10.143, 11.853], [2.601, 9.239, 17.862], [0.34, 3.262, 19.304], [1.828, 3.871, 17.462], [0.146, 2.419, 17.694], [10.186, 10.486, 13.252], [0.495, 9.029, 16.617], [2.991, 6.046, 15.112], [9.075, 9.489, 16.443], [2.99, 2.064, 12.886], [1.003, 10.291, 19.869], [5.072, 8.961, 17.43]]}, "structure_after_r2SCAN": {"cell_angstrom": [10.5, 10.5, 29.0], "elements": "O O O Si O O Si Si O O O O O O Si O O Si Si O O O Si O O Si Si Si Si O O O Si Si O O O O O O O O O Si O Si O O O O O O Si Si Si O Si O Si O Si O O Si O Si Si O O O O O O O Hf Hf O O O Hf O O O Hf O Hf Hf O O O O Hf O Hf O O Hf O Hf O Hf O O Hf O Hf O O O O O O Hf O O O O Hf Hf Hf O O O O O Hf O Hf O O O Hf Hf Hf O O Hf O Hf O O O O O Ti O Ti O Ti O O Ti O Ti O O O O O O Ti Sn O O Sn O O O", "tags": "010101000100110001111001111100000010100001110011001100111000000011110011212111122111122221111111211112222122122221112211222111121211211221221121111111111111111111111111", "positions_angstrom": [[1.491, 1.993, 8.74], [2.385, 4.322, 10.061], [9.067, 2.102, 5.234], [4.726, 9.13, 11.682], [9.126, 8.83, 7.391], [1.179, 6.026, 11.54], [10.117, 4.784, 8.115], [3.852, 3.66, 6.403], [1.049, 8.034, 7.458], [4.823, 8.551, 10.169], [8.272, 7.332, 5.391], [5.706, 0.946, 7.961], [7.239, 2.029, 9.809], [0.267, 10.172, 8.975], [5.2, 6.271, 7.017], [8.322, 10.027, 5.196], [3.523, 3.583, 7.963], [0.529, 1.092, 9.69], [10.346, 5.2, 11.24], [10.504, 3.844, 12.073], [9.258, 6.289, 11.726], [2.605, 4.09, 5.49], [10.39, 8.672, 8.394], [1.292, 0.87, 11.16], [10.563, 8.807, 12.016], [8.366, 2.009, 10.984], [7.414, 9.826, 11.13], [10.315, 3.3, 13.568], [1.323, 4.971, 5.865], [8.034, 4.657, 5.588], [4.728, 7.453, 6.011], [4.507, 6.543, 8.465], [7.152, 0.854, 8.712], [3.943, 8.838, 6.307], [2.653, 7.129, 9.936], [4.949, 4.838, 6.313], [10.069, 4.772, 9.704], [9.481, 3.463, 7.411], [6.614, 1.457, 5.515], [8.233, 0.871, 7.493], [0.058, 4.29, 5.125], [7.34, 9.974, 9.519], [1.509, 0.194, 14.247], [3.846, 7.844, 9.114], [1.112, 4.947, 7.493], [1.286, 8.006, 5.846], [9.747, 1.973, 10.121], [3.54, 1.939, 10.215], [4.82, 10.1, 5.88], [6.773, 6.34, 7.278], [7.887, 3.063, 12.072], [9.988, 7.791, 9.682], [9.26, 3.594, 5.794], [5.319, 1.043, 6.37], [2.739, 2.984, 9.226], [4.741, 7.972, 12.768], [2.915, 1.104, 11.464], [9.29, 6.03, 7.476], [9.034, 8.709, 5.767], [0.013, 8.662, 5.117], [8.076, 6.075, 6.394], [2.578, 8.879, 5.457], [1.52, 6.485, 5.368], [8.101, 0.973, 5.87], [3.695, 5.571, 11.964], [2.591, 5.751, 10.83], [9.518, 7.833, 11.25], [9.869, 1.778, 13.515], [3.565, 8.89, 7.886], [4.25, 2.17, 5.974], [3.446, 10.114, 11.718], [8.013, 8.396, 11.455], [6.924, 4.74, 22.96], [7.353, 4.227, 16.049], [4.212, 4.977, 23.059], [0.875, 8.322, 18.372], [4.173, 7.178, 18.689], [3.762, 0.896, 18.713], [7.408, 10.058, 16.762], [4.329, 1.074, 23.099], [8.236, -0.375, 23.101], [3.856, 0.596, 15.522], [10.147, 3.527, 16.772], [8.633, 6.852, 19.506], [6.439, 1.736, 14.449], [6.994, 6.667, 22.273], [1.43, 2.933, 21.49], [5.29, 6.69, 23.492], [10.51, 2.857, 23.079], [6.333, 10.016, 19.457], [9.407, 5.581, 18.104], [3.624, 2.346, 17.343], [1.237, 3.397, 14.388], [4.549, 6.217, 13.621], [8.351, 0.634, 20.694], [0.352, 5.801, 15.378], [9.586, 8.447, 22.894], [3.564, 9.162, 20.865], [4.943, 5.508, 19.347], [8.239, 7.374, 16.036], [8.176, 0.169, 18.735], [8.053, 7.425, 23.666], [8.339, 5.55, 21.128], [9.202, 4.477, 22.653], [5.719, 1.324, 21.666], [4.366, 9.537, 19.011], [2.743, 1.484, 22.017], [4.922, 4.764, 21.244], [9.908, 0.457, 17.48], [2.358, 4.39, 22.496], [3.007, 9.866, 23.258], [8.511, 8.381, 21.184], [6.414, 3.246, 21.511], [6.109, 9.404, 14.678], [2.547, 5.297, 20.032], [6.641, 3.728, 19.672], [10.285, 6.137, 23.139], [4.202, 8.304, 22.729], [6.748, 3.266, 17.709], [3.595, 7.317, 16.7], [4.659, 3.024, 23.574], [5.52, 9.885, 23.219], [8.047, 2.664, 22.558], [1.803, 1.506, 16.592], [8.143, 2.051, 18.26], [1.049, 4.991, 18.805], [4.749, 4.081, 17.975], [9.414, 1.169, 22.436], [9.124, 4.169, 14.27], [0.234, -0.281, 23.046], [0.328, 6.824, 19.752], [7.197, 3.503, 13.915], [6.856, -0.516, 21.593], [9.082, 5.373, 16.131], [6.75, 6.384, 19.062], [2.905, 6.717, 22.955], [1.716, -0.412, 21.526], [5.636, 1.785, 17.032], [1.322, 6.194, 21.747], [5.827, 8.138, 21.326], [0.404, 1.218, 21.08], [0.123, 4.512, 21.054], [0.864, 8.163, 21.862], [1.81, 6.528, 17.498], [2.252, 9.818, 15.788], [6.015, 4.939, 13.512], [5.81, 0.496, 15.541], [9.043, 9.686, 14.334], [1.79, 4.787, 15.67], [3.065, 8.47, 15.091], [9.206, 8.617, 18.379], [6.439, 8.235, 15.986], [8.459, 0.479, 11.675], [2.639, 1.94, 14.538], [5.358, 6.819, 15.593], [3.63, 3.134, 15.36], [6.014, 10.104, 11.84], [2.741, 9.071, 17.58], [1.026, 2.885, 19.189], [2.212, 4.044, 17.316], [0.306, 2.103, 17.605], [10.352, 10.418, 13.115], [0.625, 8.854, 16.333], [3.126, 5.845, 15.08], [9.217, 9.286, 16.212], [3.125, 1.976, 12.8], [1.26, 9.674, 19.631], [5.174, 8.881, 17.132]]}, "run_times": ["melt and quench of 2 cells with the learned potential PET-MAD, 64 runs (168 atoms): 2,200 to 5,316 s each on 4 vCPUs (AMD EPYC, Intel Xeon).", "r²SCAN relaxation, 128 runs (168 atoms): 105 to 1,274 s each on 16 vCPUs (AMD EPYC, Intel Xeon).", "HSE06 single point, 4 runs (168 atoms): 670 to 1,073 s each on 16 vCPUs (AMD EPYC, Intel Xeon)."]}